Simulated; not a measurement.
{"step": "(CH3)3CNH2* → CH3C(CH2)(CH3)NH2* + H*", "covered_by": "O*, 12 in the cell, or 10.7 a nm²", "face": "Mo(110)", "about": "Part of a network of reactions for the thermal atomic layer deposition of Mo on itself. The slab was cut from the crystal at rev-vdW-DF2's lattice (a = 3.149 Å), and is 6.7 Å thick, with its lowest 50% of atoms held. In rev-vdW-DF2's tests of this slab with Cl, CO and an adatom, a finer k-mesh than the energies' moved an energy of adsorption by up to 0.03 eV (1.5%), a wider cell (where the site was the same) by 0.02 eV (0.8%), and more held layers by 0.02 eV (0.9%), where the percentages are of those energies' mean size. ", "method": "Plane-wave PAW DFT in our DFT code. rev-vdW-DF2 made the structures and vibrations, from starts that learned potentials proposed, and r²SCAN+rVV10, optB88-vdW and RPBE are single points on those structures. optB88-vdW is close kin to rev-vdW-DF2, so their agreement shows little. RPBE has no dispersion, so it binds large fragments too weakly, to the slab and to each other. A star marks what is adsorbed. Energies are electronic, with no zero-point energy unless they say so. PET-MAD ran with D3 dispersion. The slab is Mo64, with its lowest 32 atoms held, in a cell of 1.12 nm² by 25 Å, with a dipole correction. Its k-mesh is 2×2 shifted for structures and 3×3 for energies, which are extrapolated from a Gaussian smearing of 0.2 eV. Each energy had a search for lower electronic states. rev-vdW-DF2's also tested for a magnet, and the other methods have spin only where it found one. In a bond or a structure the slab's atoms are marked (s) and the layer's (l), and z is from the slab's highest atom under the layer alone. Atoms count as bonded within 1.22 times the sum of their covalent radii plus 0.1 Å, and hollows of different stacking aren't told apart. Wavenumbers are with the slab held still, so by the reduced mass the stretch of a bond to one of its atoms is too low, by up to about half where that atom is much the lighter. The layer is held still too, so the stretch of a heavy atom's bond to one of its light atoms can be several times too low. The layer's copies are spectators, and whatever the equation names is added to them. Every structure has that same count, which stay whole on the slab but are arranged anew, and its energy is taken against the layer alone, as its own search arranged it, which needn't be the lowest way. What is added can squeeze the spectators into the rest of a small cell, which can cost more than on a wide face at this coverage. Only a metal atom that is added, bare or in a complex, may bond to spectators, and not if one of its ligands is their like. Any other bond to one counts as another species, and so as another step. Whether such a layer would form, or last at a process's temperature, isn't tested here. Each reactant and product is at its lowest found, in a cell of its own with the whole layer.", "the_layer_alone_in_rev-vdW-DF2": {"copies_by_their_bonds": {"O to 3 Mo": 11, "O to 4 Mo": 1}}, "search": "The learned potential PET-MAD began 18 scans and 40 guesses with the bonds half made, tried tops in 112 further arrangements of the spectators, and refined the lowest. DFT tried 2 of its lowest paths, and a lower one may exist. Moves between sites, of the spectators too, are taken to be faster than the step.", "known_errors": ["Against 15 barriers of small molecules on Ru, Rh, Ir and NiAl, derived from measurements (three are those of functionals that match molecular beams, one of them RPBE), the mean absolute error was 0.41 eV (46% of the mean size) in rev-vdW-DF2, 0.50 (55%) in r²SCAN+rVV10, 0.35 (39%) in optB88-vdW and 0.16 (18%) in RPBE. On average rev-vdW-DF2 put the 7 from the gas 0.56 eV (77%) too low, the 5 splittings on the surface 0.29 eV (31%) too low and the 3 recombinations 0.28 eV (22%) too high. In rev-vdW-DF2, 29 differences between them of over 0.2 eV (0.87 on average) were 58% off, and 86% had the right sign. So rev-vdW-DF2 missed our pass mark (0.2 eV and 25%, with differences under 50% off and 85% right in sign). RPBE met it. Trends between faces are barely tested. No measured case had a halogen, a precursor or a large ligand, or was on Mo or a silicide.", "That check is of clean faces. Among spectators only two values were checked, water's binding among O on Ru and CO's barrier to burning among O on Rh (with 0.44 of a layer, against the measured 0.5), and the mean absolute error was 0.18 eV (20% of the mean size) in rev-vdW-DF2, 0.33 (37%) in r²SCAN+rVV10, 0.18 (21%) in optB88-vdW and 0.27 (30%) in RPBE. These are too few for a pass.", "A lower arrangement may exist. A fragment that is no step's reactant has seldom had such a start.", "Of 161 random states and tops on covered faces, a search twice as long from another seed found one lower by over 0.1 eV for 29 (18%), by 1.12 eV at most, and only a higher one for 25. It found one for 1 of the 2 that had none.", "In 14 random cases with no spin in the narrower cells, VASP's r²SCAN+rVV10 gave the saddles' heights over their two ends within 0.008 eV of this program's on average (1.0% of their mean size), and 0.04 eV at worst."], "outcome": "The top is a saddle that was converged on DFT's forces, with a negative curvature along its mode. DFT relaxations from its two sides gave the structures before and after it. Those could stop at 0.05 eV/Å, so either may be a shelf and no true minimum.", "top_above_the_reactants_eV": {"covered": {"rev-vdW-DF2": 1.03, "r²SCAN+rVV10": 1.01, "optB88-vdW": 1.15, "RPBE": 1.25, "range": "0.24 eV, 22% of their mean size (0.14 eV without RPBE)"}, "clean": {"rev-vdW-DF2": 0.64, "r²SCAN+rVV10": 0.66, "optB88-vdW": 0.72, "RPBE": 0.87}}, "top_above_the_free_molecule_eV": {"covered": {"r²SCAN+rVV10": -0.53, "RPBE": 1.02, "signs": "differ, but only by RPBE's"}, "clean": {"rev-vdW-DF2": -0.7, "r²SCAN+rVV10": -0.83, "optB88-vdW": -0.68, "RPBE": 0.5}}, "rise_of_the_top_from_the_clean_face_eV": {"r²SCAN+rVV10": 0.3, "optB88-vdW": 0.27, "RPBE": 0.51, "signs": "agree"}, "rates": {"about": "By transition-state theory, at kT/h over the highest in free energy of the top and the two sides, with no tunnelling, diffusion or count of equivalent paths. Where two fragments meet, a constant is per site, and is to be multiplied by both coverages. The adsorbate's atoms vibrate harmonically on a rigid slab, with imaginary modes and those under 50 cm⁻¹ raised to that, which understates the entropy of what is loosely bound. They leave out the layer's own vibrations and the entropy of its arrangements. The products apart have no energy here, so no rise to them is counted.", "°C": [200, 300, 400], "forward": {"rev-vdW-DF2_zero_point_change_to_the_top_eV": -0.17, "rev-vdW-DF2_prefactor_over_the_top_at_300_°C_per_s": "1.6e+12", "log10_rate_constant_per_s": {"rev-vdW-DF2": [3.0, 4.6, 5.8], "r²SCAN+rVV10": [3.2, 4.8, 5.9], "optB88-vdW": [1.8, 3.6, 4.9], "RPBE": [0.7, 2.8, 4.2], "range": [2.5, 2.0, 1.7], "range_without_RPBE": [1.4, 1.2, 1.0]}}, "from_the_gas": {"about": "Of an ideal gas that is trapped at every collision, and then either leaves or takes this step, on 15 sites a nm². It assumes a free way to where the path begins, which may be a ready hole in the layer, so the real chance may be orders of magnitude lower.", "collisions_per_site_and_s_at_10_Pa": [9400.0, 8600.0, 7900.0], "log10_chance_per_collision_if_the_way_in_is_free": {"rev-vdW-DF2": [-0.4, -1.1, -1.6], "r²SCAN+rVV10": [0.0, -0.3, -0.7], "optB88-vdW": [-0.4, -1.0, -1.5], "RPBE": [-15.4, -13.6, -12.2], "range": [15.4, 13.3, 11.5], "range_without_RPBE": [0.4, 0.8, 0.9]}}}, "in_rev-vdW-DF2": {"apart": {"(CH3)3CNH2*": "N to 1 Mo", "H*": "H to 2 Mo"}, "along_the_path": {"before": {"eV_against_the_top_on_the_structures_mesh": -0.93, "parting_C6–H8_Å": 1.11, "bonded": "N to 1 Mo"}, "top": {"eV_against_the_top_on_the_structures_mesh": 0.0, "parting_C6–H8_Å": 1.61, "bonded": "C to 1 Mo; H to 3 Mo; N to 1 Mo"}, "after": {"eV_against_the_top_on_the_structures_mesh": -0.8, "parting_C6–H8_Å": 2.38, "bonded": "C to 2 Mo; H to 1 Mo; H to 3 Mo; N to 1 Mo"}}, "at_the_top": {"bonds_to_the_slab_Å": {"C6–Mo(s)": [2.46], "H8–Mo(s)": [1.79, 2.08, 2.12], "N14–Mo(s)": [2.34]}, "own_bonds_Å": {"C1–C5": 1.53, "C5–C6": 1.55, "C5–C10": 1.53, "C5–N14": 1.53}, "bader_charge_e": -0.22, "bader_charges_e": {"C1": 0.02, "C5": 0.29, "C6": -0.26, "C10": 0.02, "N14": -1.01}, "work_function_eV": {"the_layer_alone": 5.94, "with_it": 4.83}, "wavenumbers_cm-1": "878i 68 92 114 140 202 208 242 300 345 375 408 478 518 545 641 711 719 840 898 925 985 1006 1049 1073 1130 1149 1208 1302 1358 1371 1386 1422 1432 1447 1453 1557 1753 2935 2950 2959 3005 3017 3017 3022 3045 3291 3358", "to_the_nearest_spectators_Å": ["H4–O(l) 2.37", "H15–O(l) 2.45", "H4–O(l) 2.67"], "structure_Å": "C1 0.00 0.00 3.53; H2 0.25 0.88 4.13; H3 -0.61 -0.68 4.14; H4 -0.63 0.34 2.69; C5 1.28 -0.69 3.06; C6 2.16 0.26 2.20; H7 2.06 1.29 2.58; H8 1.37 -0.38 0.96; H9 3.21 -0.04 2.27; C10 2.10 -1.18 4.27; H11 2.42 -0.32 4.88; H12 1.50 -1.84 4.90; H13 3.00 -1.72 3.93; N14 0.87 -1.92 2.25; H15 1.67 -2.57 2.25; H16 0.10 -2.40 2.73; Mo(s) 1.70 1.04 -0.09; Mo(s) -0.02 -1.68 0.10; Mo(s) 2.65 -1.51 -0.29; O(l) -2.36 0.03 1.11; O(l) 3.81 -2.38 1.07; O(l) -0.06 2.28 0.95"}}, "doubts": ["The barrier to getting through the layer from the gas has no estimate here, and may be what limits this step."], "run_times": ["a search for a fragment's layers with the learned potential PET-MAD (89 atoms): 1,288 s on 16 vCPUs (AMD EPYC).", "anneals by molecular dynamics, and relaxations with a learned potential, and not DFT (76 atoms): 125 s on one shared H100.", "relaxations with a learned potential, and not DFT (76 atoms): 2 s on one shared H100.", "rev-vdW-DF2 relaxation of a slab in our DFT code, 5 runs (76 atoms): 40 to 77 s each on 16 vCPUs (AMD EPYC).", "rev-vdW-DF2 single point on a slab in our DFT code, with a search for lower electronic states, 4 runs (76 to 92 atoms): 20 to 437 s each on 16 vCPUs (AMD EPYC).", "a search for a fragment's poses with the learned potential PET-MAD (80 atoms): 191 s on 16 vCPUs (AMD EPYC).", "a search for a step's saddles with the learned potential PET-MAD, 2 runs (80 to 92 atoms): 791 to 1,049 s each on 16 vCPUs (AMD EPYC).", "a search for a fragment's poses among spectators with the learned potential PET-MAD (92 atoms): 357 s on 16 vCPUs (AMD EPYC).", "rev-vdW-DF2 search for a saddle and its ends in our DFT code, with the learned potential PET-MAD choosing the steps (92 atoms): 1,662 s on 16 vCPUs (Intel Xeon).", "r²SCAN+rVV10 single point on a slab in our DFT code, with a search for lower electronic states, 2 runs (76 to 92 atoms): 150 to 372 s each on 16 vCPUs (AMD EPYC, Intel Xeon).", "optB88-vdW single point on a slab in our DFT code, with a search for lower electronic states, 2 runs (76 to 92 atoms): 68 to 132 s each on 16 vCPUs (AMD EPYC, Intel Xeon).", "RPBE single point on a slab in our DFT code, with a search for lower electronic states, 2 runs (76 to 92 atoms): 35 to 48 s each on 16 vCPUs (AMD EPYC).", "rev-vdW-DF2 force constants of an adsorbate by finite differences in our DFT code, 3 runs (92 atoms): 576 to 1,200 s each on 16 vCPUs (AMD EPYC, Intel Xeon)."]}